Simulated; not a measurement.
{"formula": "MnGa", "space_group": "I4/mmm", "property": "orbital make-up of the electronic states", "method": {"name": "r²SCAN, with Löwdin's projections of the states", "program": "our DFT code", "known_error": "In our tests on 61 crystals, our DFT code and VASP agreed within 0.05 eV on a centre and 1 point on a share nine times in ten, but another choice of orbitals often changes a share by 10 to 60% of itself, and typically moves a centre by 0.1 eV, or by 0.3 for an early metal's d and 0.7 for a metal's p."}, "notes": ["Our DFT code projects the states on free atoms' orbitals, made orthogonal by Löwdin's method, and our own script averages over energy, so counts and shares are approximate.", "A shell's centre is the mean energy of the middle 80% of its filled states, over all its element's atoms, and its marks are the means around their 10% and 90% points. Its count includes its share of the bonds, so a formally empty shell has one too.", "Energies are from the Fermi level, and states are counted down to −12 eV, or −17 for Ga 4s and Ga 4p. A shell may have gaps between its marks, so its centre is a mean and needn't be a level. Weight in a distant band can pull a mark far out, and the centre too.", "Densities of states are of both spins, and are converged to about 5%, except beside narrow peaks and in dips. Those at the Fermi level are averaged over about 0.1 eV, so beside a steep edge they take in its tail.", "The rest of the states lies in shells that aren't named, such as most elements' outer s, or in no orbital, as between the atoms. Most metals' empty p shells aren't projected on, so their neighbours' counts and shares take in part of that weight.", "The remaining notes are on the crystal's structure and ground state.", "r²SCAN can give a metal moments that are too large, or that the real one lacks, and can choose the wrong order.", "r²SCAN's large moments on Mn made several metals' volumes over 5% too large in our tests."], "caution": "The crystal's structure or ground state is in some doubt; see the notes after the results.", "values": {"filled_shells": {"Mn 3d": {"electrons_per_atom": 5.6, "centre_eV": -3.11, "lower_mark_eV": -4.5, "upper_mark_eV": -1.1}, "Ga 4s": {"electrons_per_atom": 1.2, "centre_eV": -6.33, "lower_mark_eV": -9.6, "upper_mark_eV": -1.9}, "Ga 4p": {"electrons_per_atom": 2.3, "centre_eV": -3.36, "lower_mark_eV": -8.0, "upper_mark_eV": -0.5}}, "states_at_the_fermi_level_per_eV_per_atom": 0.63, "mean_states_per_eV_per_atom_in_ranges_from_the_fermi_level": {"−1.5 to 0 eV": 0.56, "−0.3 to 0 eV": 0.64, "0 to 0.3 eV": 0.61, "0 to 1.5 eV": 0.55}, "shares_at_the_fermi_level_percent": {"Mn 3d": 49, "Ga 4p": 34, "Ga 4s": 5, "the rest": 12}, "states_at_the_fermi_level_per_eV_per_atom_of_its_element": {"Mn 3d": 0.62, "Ga 4s": 0.06, "Ga 4p": 0.43}}, "structure": {"cell": {"a": 2.841, "c": 15.675}, "sites": [["Mn", "4e", 0, 0, 0.1938], ["Ga", "4e", 0, 0, 0.4206]], "relaxed_in": "r²SCAN", "starting_structure": "a calculated one from the Alexandria database"}, "ground_state": {"method": "r²SCAN", "program": "our DFT code", "energy_above_hull_meV_per_atom": 119, "magnetic_order": "antiferromagnetic"}, "notes_on_the_results": {"notes": ["Within 1.5 eV of the Fermi level the density of states, per eV and atom and averaged over about 0.1 eV, is highest (0.71) at −0.45 eV. Within 1.5 eV of the Fermi level it is lowest (0.20) at +0.50 eV.", "The remaining notes are on the crystal's structure and ground state.", "The crystal lies 119 meV per atom above another structure of this formula, one from the Materials Project in space group P4/mmm."]}, "run_times": {"this_property": ["Our DFT code, r²SCAN single point with density of states (4 atoms, 13×13×13 k-mesh, 23×23×23 k-mesh for the density of states, spin-polarised): 44 s on 16 vCPUs (AMD EPYC)."]}}